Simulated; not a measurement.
{"formula": "IrTlPbH6", "space_group": "P3m1", "property": "refractive index and optical absorption", "method": {"name": "r²SCAN with spin–orbit coupling, by independent particles, with the shift that would give HSE06's gap without the coupling, and without excitons, local fields or phonons", "program": "dft", "known_error": "In our tests it missed 15 measured gaps of compounds of Tl, Pb or Bi by 0.4 eV on average, mostly too low, and eight refractive indices were 4% too high."}, "notes": ["Each transition is smeared by 0.1 eV, which limits how well an onset is placed.", "Local fields would lower the index and the absorption most for light polarised perpendicular to its layers. In our tests on four layered semiconductors, that index less the one within the layers was 0.2 to 0.6 too high, so a large birefringence may be half the real one, and a small one many times too small or of the wrong sign.", "If this gap lies between the filled and the empty d levels of Ir, excitations within that shell can absorb light far below it.", "The onsets share the error of HSE06's gap. In our tests on nine compounds of Pd, Pt or Ir without moments, none an oxide, fluoride or chloride, HSE06 missed the measured gap by 0.3 eV on average, either way.", "The remaining notes are on the crystal's structure and ground state.", "The gap in r²SCAN is typically 20 to 30% too narrow, by our tests.", "With spin–orbit coupling a gap in r²SCAN is usually too narrow, so it needn't be nearer the real one than the gap without."], "structure": {"cell": {"a": 5.007, "c": 5.516}, "sites": [["Ir", "1a", 0, 0, 0], ["Tl", "1b", "1/3", "2/3", 0.3449], ["Pb", "1c", "2/3", "1/3", 0.8129], ["H", "3d", 0.158, 0.842, 0.8305], ["H", "3d", 0.8466, 0.1534, 0.1848]], "relaxed_in": "r²SCAN", "starting_structure": "a calculated one from the Alexandria database"}, "values": {"refractive_index_at_long_wavelengths": 2.63, "electronic_permittivity": 6.91, "refractive_index_at_589_nm": 2.91, "refractive_index_at_589_nm_by_polarisation": {"across c": 3.0, "along c": 2.73}, "birefringence_at_long_wavelengths": 0.223, "birefringence_at_589_nm": 0.264, "abbe_number": null, "onset_of_direct_absorption_at_1_per_μm_eV": 2.64, "onset_above_band_gap_eV": 0.06, "onset_of_direct_absorption_at_10_per_μm_eV": 2.73, "direct_absorption_at_589_nm_per_μm": 0, "efficiency_of_an_ideal_solar_cell_0.5_μm_thick_by_direct_absorption_percent": 9.6}, "ground_state": {"method": "r²SCAN", "program": "dft", "energy_above_hull_meV_per_atom": 0, "magnetic_order": "none"}, "notes_on_the_results": {"notes": ["Every transition is moved up by 0.44 eV, which without the coupling would make the least direct gap 2.88 eV, as in HSE06. The coupling narrows r²SCAN's least direct gap by 0.24 eV, to 2.20 eV, which the shift makes 2.64 eV. It narrows r²SCAN's band gap by 0.27 eV, and the same change turns the 2.85 eV in HSE06 into 2.57 eV.", "Up to 10 eV, the mean ε₂, smoothed by 0.1 eV, has a peak of 10 at 5.3 eV.", "The mean index rises by 0.4364 from 656 to 486 nm, for an Abbe number of 4.4, which doesn't count, since the crystal absorbs at or near those wavelengths.", "Sunlight (AM1.5G) offers 5.3 mA/cm² above the band gap of 2.57 eV, of which a film 500 nm thick on a mirror, with no reflection at its front, absorbs 4.6 by direct transitions. With only the radiative loss of a perfect absorber with that gap, a film's efficiency would be 9.6%.", "Without the coupling, by the same functional and shift, absorption would reach 1 per μm at 2.88 eV, which is 0.03 eV above its band gap of 2.85 eV; the index at 589 nm would be 2.79; the Abbe number would be 7.7; a film's efficiency would be 6.0%."]}, "run_times": {"this_property": ["r²SCAN single point, 2 runs (9 atoms): 3 s (100 k-points) and 13 s (448 k-points) on 4 vCPUs (Intel Xeon).", "HSE06 single point with band energies (9 atoms, 100 k-points, bands at 8 k-points): 20 s on 16 vCPUs (Intel Xeon).", "r²SCAN+SOC single point with band energies (9 atoms, 100 k-points, with a search for the band edges over many further k-points): 7 s on 16 vCPUs (Intel Xeon).", "r²SCAN+SOC single point with independent-particle optics (9 atoms, 144 k-points, 18,000-point k-mesh for the optics, 114 bands): 9.8 min on 16 vCPUs (Intel Xeon).", "r²SCAN single point with independent-particle optics (9 atoms, 144 k-points, 18,000-point k-mesh for the optics, 57 bands): 84 s on 16 vCPUs (Intel Xeon).", "r²SCAN single point with independent-particle optics (9 atoms, 144 k-points, 57 bands, k·p interpolation between the k-points): 57 s on 4 vCPUs (Intel Xeon).", "Together these used 3.2 vCPU-hours."]}}